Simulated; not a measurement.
{"formula": "C13H19NO4S", "space_group": "P2_1", "property": "effective masses", "method": {"name": "r²SCAN+rVV10 without spin–orbit coupling or phonons, as the bare bands' conductivity masses, averaged over each edge's carriers at 300 K", "program": "The DFT code and BoltzTraP2 26.3.1"}, "notes": ["A carrier's mass is the harmonic mean over directions.", "The distance to the next band is the least at one k-point, among the states within 0.1 eV of the edge.", "A density-of-states mass gives the effective density of states at 300 K, and can lie under the conductivity mass where a band isn't parabolic.", "Values are capped at 50 mₑ. A heavier mass is only rough, and the interpolation's noise can make it far too light.", "Coordinates of k are in the reciprocal axes of the conventional cell.", "The remaining notes are on the crystal's structure and ground state.", "In a crystal of molecules, the gap in r²SCAN+rVV10 was typically 35 to 45% narrower than by G₀W₀ in our tests."], "structure": {"cell": {"a": 7.503, "b": 6.859, "c": 12.136, "beta": 97.77}, "sites": [["C", "2a", 0.0277, 0.0103, 0.3266], ["C", "2a", 0.062, 0.8146, 0.1575], ["C", "2a", 0.0888, 0.0135, 0.2126], ["C", "2a", 0.1115, 0.0978, 0.6431], ["C", "2a", 0.1849, 0.2572, 0.7295], ["C", "2a", 0.277, 0, 0.6113], ["C", "2a", 0.3054, 0.8546, 0.8077], ["C", "2a", 0.3793, 0.1587, 0.5521], ["C", "2a", 0.3892, 0.2088, 0.7488], ["C", "2a", 0.392, 0.9833, 0.7272], ["C", "2a", 0.4199, 0.4026, 0.2785], ["C", "2a", 0.4688, 0.2895, 0.6483], ["C", "2a", 0.4653, 0.2844, 0.8628], ["H", "2a", 0.013, 0.1224, 0.16], ["H", "2a", 0.0268, 0.1562, 0.3625], ["H", "2a", 0.0825, 0.8196, 0.0702], ["H", "2a", 0.1144, 0.9167, 0.3842], ["H", "2a", 0.1547, 0.706, 0.1988], ["H", "2a", 0.1672, 0.8947, 0.8159], ["H", "2a", 0.2302, 0.0548, 0.22], ["H", "2a", 0.2487, 0.8648, 0.5648], ["H", "2a", 0.2885, 0.2418, 0.4918], ["H", "2a", 0.305, 0.704, 0.779], ["H", "2a", 0.3451, 0.4772, 0.3368], ["H", "2a", 0.3402, 0.4059, 0.1962], ["H", "2a", 0.3819, 0.8601, 0.8908], ["H", "2a", 0.3852, 0.7745, 0.3399], ["H", "2a", 0.4357, 0.4429, 0.6354], ["H", "2a", 0.4327, 0.2499, 0.3039], ["H", "2a", 0.4325, 0.6908, 0.0916], ["H", "2a", 0.4791, 0.0884, 0.5079], ["H", "2a", 0.4842, 0.9335, 0.1386], ["O", "2a", 0.0451, 0.5666, 0.3909], ["O", "2a", 0.1549, 0.4431, 0.6795], ["O", "2a", 0.2547, 0.4879, 0.9844], ["O", "2a", 0.288, 0.1384, 0.022], ["N", "2a", 0.121, 0.2426, 0.8356], ["S", "2a", 0.2796, 0.2941, 0.9417]], "relaxed_in": "r²SCAN+rVV10", "starting_structure": "a measured one from the Crystallography Open Database"}, "values": {"electron_mass_mₑ": 24, "electron_masses_by_direction_mₑ": {"along a": 15, "along b": 18, "normal to the ab plane": "over 50"}, "electron_density_of_states_mass_mₑ": 14, "effective_density_of_conduction_states_at_300_K_per_cm3": 1.3e+21, "conduction_bottom_at": "zone-boundary point k = (0.5, 0, 0)", "distance_to_the_next_conduction_band_eV": 0.0, "hole_mass_mₑ": 15, "hole_masses_by_direction_mₑ": {"along b": 6.0, "along a": 30, "normal to the ab plane": "over 50"}, "hole_density_of_states_mass_mₑ": 9.4, "effective_density_of_valence_states_at_300_K_per_cm3": 7.2e+20, "valence_top_at": "zone-boundary point k = (0.5, 0, −0.5)", "distance_to_the_next_valence_band_eV": 0.0}, "ground_state": {"method": "r²SCAN+rVV10", "program": "dft", "energy_above_hull_meV_per_atom": 197, "magnetic_order": "none"}, "notes_on_the_results": {"notes": ["Electrons, whose edge lies at the zone-boundary point k = (0.5, 0, 0): 15.2 mₑ along a, 18.0 along b and 370 normal to the ab plane, with a harmonic mean of 24.2. Their density-of-states mass, with all bands and valleys, is 14.0 mₑ. At the edge's own wavevector, the next band lies 0.14 eV higher. Among the states within 0.1 eV of the edge, that vertical distance falls to zero.", "The valence band comes within 0.02 eV of its top at the zone-boundary point k = (0.5, 0, 0) too.", "Holes, whose edge lies at the zone-boundary point k = (0.5, 0, −0.5): 6.02 mₑ along b, 30.2 along a and 280 normal to the ab plane, with a harmonic mean of 14.8. Their band comes within 0.02 eV of that edge at the zone-boundary point k = (0.5, 0, 0), where the gap counts as direct. Their density-of-states mass, with all bands and valleys, is 9.36 mₑ. At the edge's own wavevector, the next band lies 0.05 eV lower. Among the states within 0.1 eV of the edge, that vertical distance falls to zero.", "The remaining notes are on the crystal's structure and ground state.", "Its volume ends 5% smaller than in the measured structure from which it began. The calculation leaves out thermal and zero-point expansion."], "on_the_method": {"known_error": "We have no test on crystals of molecules or on bands as narrow as its electrons' and holes', whose masses depend strongly on the functional, and whose real carriers often hop as small polarons."}}, "run_times": {"this_property": ["r²SCAN+rVV10 single point with band energies, 5 runs (76 atoms, 18 k-points): from 37 s (bands at 30 k-points) to 3.9 min (bands at 320 k-points) on 16 vCPUs (Intel Xeon), summing to 10 min.", "BoltzTraP2, band interpolation and Boltzmann transport (76 atoms, 4 bands, 220 irreducible k-points): 4 s on 4 vCPUs (AMD EPYC).", "Together these used 2.7 vCPU-hours."]}}